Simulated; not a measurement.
{"formula": "Li2BaV2O7", "space_group": "R32", "property": "orbital make-up of the electronic states", "method": {"name": "r²SCAN, with Löwdin's projections of the states", "program": "our DFT code", "known_error": "In our tests on 61 crystals, our DFT code and VASP agreed within 0.05 eV on a centre and 1 point on a share nine times in ten, but another choice of orbitals often changes a share by 10 to 60% of itself, and typically moves a centre by 0.1 eV, or by 0.3 for an early metal's d and 0.7 for a metal's p."}, "notes": ["Our DFT code projects the states on free atoms' orbitals, made orthogonal by Löwdin's method, and our own script averages over energy, so counts and shares are approximate.", "A shell's centre is the mean energy of the middle 80% of its filled states, over all its element's atoms, and its marks are the means around their 10% and 90% points. Its count includes its share of the bonds, so a formally empty shell has one too.", "What a shell has below the lowest energy that is counted, as in the 2s bands of N, O and F, is left out, so its count can be short.", "Energies are from the valence-band top, and states are counted down to −12 eV, or −17 for Ba 5p. A shell may have gaps between its marks, so its centre is a mean and needn't be a level. Weight in a distant band can pull a mark far out, and the centre too.", "The shares of the highest filled and the lowest empty state are means over any states that are degenerate with them. Those within 0.3 eV can differ, since a flatter band nearby can outweigh that state.", "The rest of the states lies in shells that aren't named, such as most elements' outer s, or in no orbital, as between the atoms. Most metals' empty p shells aren't projected on, so their neighbours' counts and shares take in part of that weight.", "The empty d shell of Ba is projected on for the shares, and not for the counts.", "The d shell of Ba is wide enough to take in part of the neighbours' states, so its weight in the filled states can be too high.", "These states are calculated without spin–orbit coupling, which would split Ba 5p.", "The remaining notes are on the crystal's structure and ground state.", "In a chromate or an alkali metal's vanadate, the gap in r²SCAN can be too wide, as four were by 15 to 23% in our tests."], "structure": {"cell": {"a": 5.535, "c": 23.909}, "sites": [["Li", "6c", 0, 0, 0.2526], ["Ba", "3a", 0, 0, 0], ["V", "6c", 0, 0, 0.4256], ["O", "3b", 0, 0, 0.5], ["O", "18f", 0.0276, 0.4046, 0.0682]], "relaxed_in": "r²SCAN", "starting_structure": "a calculated one from the Alexandria database"}, "values": {"filled_shells": {"Ba 5p": {"electrons_per_atom": 6.0, "centre_eV": -9.78, "lower_mark_eV": -9.8, "upper_mark_eV": -9.1}, "V 3d": {"electrons_per_atom": 2.9, "centre_eV": -2.67, "lower_mark_eV": -3.5, "upper_mark_eV": -1.9}, "O 2p": {"electrons_per_atom": 5.0, "centre_eV": -1.61, "lower_mark_eV": -3.1, "upper_mark_eV": -0.2}}, "shares_within_0.3_eV_of_the_valence_band_top_percent": {"O 2p": 97, "Ba 5d": 1, "the rest": 2}, "shares_within_0.3_eV_of_the_conduction_band_bottom_percent": {"V 3d": 70, "O 2p": 25, "Ba 5d": 2, "the rest": 3}, "shares_of_the_highest_filled_state_percent": {"O 2p": 98, "the rest": 2}, "shares_of_the_lowest_empty_state_percent": {"V 3d": 73, "O 2p": 20, "Ba 5d": 5, "the rest": 2}}, "ground_state": {"method": "r²SCAN", "program": "our DFT code", "energy_above_hull_meV_per_atom": 54, "magnetic_order": "none"}, "notes_on_the_results": {"notes": ["The highest energy at which Ba 5p holds most of the states is −9.67 eV, and the next band begins 5.75 eV above that."]}, "run_times": {"this_property": ["Our DFT code, r²SCAN single point with density of states, 2 runs (12 atoms, 6×6×6 k-mesh, 12×12×12 k-mesh for the density of states): 33 to 49 s each on 16 vCPUs (Intel Xeon).", "Of these, the runs added for the analysis of the shells (methods run: r²SCAN) used 8.8 vCPU-minutes.", "Of these, the runs added for the analysis of the band edges (methods run: r²SCAN) used 13 vCPU-minutes.", "A calculation may also rest on runs that weren't added for it."]}}